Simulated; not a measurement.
{"formula": "MgSiO3", "space_group": "C2/c", "property": "point defect", "of": {"defect": "Li on Mg's site", "site": ["Mg", "4e", 0, 0.7378, 0.25]}, "method": {"name": "r²SCAN supercell at one k-point, searched from several starting structures in PBEsol, corrected for its size, and set against HSE06's band edges", "program": "VASP 6.6.1, with our DFT code for the band edges and the permittivity, and pydefect 0.10.1 for the correction", "known_error": "Twenty-four acceptors' levels were 0.26 eV from measured ones on average, and mostly too deep, and localised holes were up to 0.8 eV too deep; formation energies were 0.5 eV off for Schottky and Frenkel pairs, nearly all in halides, and a like calculation of neutral oxygen vacancies was 0.8 eV off."}, "notes": ["The remaining notes are on the crystal's structure and ground state.", "The gap in r²SCAN is typically 20 to 30% too narrow, by our tests."], "caution": "Some of these results are doubtful; see the notes after them.", "values": {"host_band_gap_eV": 6.58, "stable_charges": [0, -1], "further_charges_may_be_stable": true, "transition_levels": [{"charges": "0/-1", "above_valence_band_eV": 1.98, "below_conduction_band_eV": 4.6, "kind": "hole localised at the defect"}], "formation_energy_with_fermi_level_at_valence_band_top_eV": {"0": 1.2, "-1": 3.18}, "formation_energy_with_fermi_level_in_mid_gap_eV": -0.11, "growth_for_these_energies": {"favours_the_defect": "most", "chemical_potentials_from_elements_at_0_K_eV": {"Li": -3.14, "Mg": -5.14}, "in_equilibrium_with": ["O₂ gas at 1000 K and 1 bar", "solid SiO₂ from the Materials Project", "solid Mg₂SiO₄ from the Materials Project", "solid Li₂Si₂O₅ from the Materials Project"]}, "unpaired_electrons": {"0": 1, "-1": 0}, "capture_of_a_carrier": {"charge_before": 0, "captures": "electron", "zero_phonon_line_eV": 4.6, "relaxation_energy_eV": 1.43, "mean_phonon_energy_meV": 83, "huang_rhys_factor": 17.1, "classical_barrier_to_nonradiative_capture_eV": 1.77, "emission_peak_if_radiative_eV": 3.18, "emission_width_at_300_K_eV": 0.84}}, "structure": {"cell": {"a": 10.064, "b": 8.719, "c": 5.309, "beta": 112.5}, "sites": [["Mg", "4e", 0, 0.0976, 0.25], ["Mg", "4e", 0, 0.7378, 0.25], ["Si", "8f", 0.2081, 0.4097, 0.2039], ["O", "8f", 0.1183, 0.0931, 0.6647], ["O", "8f", 0.1222, 0.2521, 0.1579], ["O", "8f", 0.1513, 0.4709, 0.8827]], "relaxed_in": "r²SCAN", "starting_structure": "a calculated one from the Materials Project"}, "ground_state": {"method": "r²SCAN", "program": "our DFT code", "energy_above_hull_meV_per_atom": 7, "magnetic_order": "none"}, "notes_on_the_results": {"notes": ["Charges from +1 to −1 were calculated, in a supercell of 80 atoms whose images lie 10.1 Å apart. There, at one mean-value k-point, away from Γ, VASP relaxed ten defect structures with PBEsol, and then, with r²SCAN, the best at each charge that the defect held. A relaxation stops, often at its first step in the second functional, once it is predicted to gain under 4 meV more in the first or 8 meV in the second, and that gain is counted. One that runs out of steps may have up to 50 meV left. The size correction (after Kumagai and Oba) uses a static permittivity of 6.0 to 7.0 by axis. Of two sites it is on the one that is lowest at a charge of −1, by 0.57 eV in PBEsol. Its other charges were started only there, and on another site its levels may differ.", "Aligned by the mean electrostatic potential, HSE06's valence-band top lies 0.87 eV below r²SCAN's, and its conduction-band bottom 0.24 eV above r²SCAN's, whose gap is 5.47 eV with the supercell's settings. Unless it is said below, a deep level stays put while those edges move, so its depth changes by that edge's shift.", "At the level (0/−1) the hole is localised on a single O (one with 1 Li, 1 Mg and 1 Si neighbours). Its energy is taken from the orbital that it empties, in the distorted cell with that orbital filled, since r²SCAN would spread it out, and moves with the valence-band top from r²SCAN to HSE06. It isn't known whether the defect can turn positive, since no starting structure put a second hole into the first one's distortion.", "At a charge of −1, it has 6 O at 2.00 to 2.49 Å, where Mg had 6 O at 2.04 to 2.30 Å. At a charge of 0 the defect has the localised hole. 84% of its orbital is on one O. The O's bond to Si, of 1.58 Å, lengthens by 0.09 Å, its bond to Mg, of 1.96 Å, lengthens by 0.15 Å, and its bond to Li, of 2.15 Å, lengthens by 0.25 Å.", "At a charge of 0 the defect can capture an electron from the conduction-band bottom, which frees 4.60 eV. The atoms then move, by 1.7 amu^½ Å in mass-weighted distance, and give 1.43 eV to phonons, so the emission peaks at 3.18 eV. Of that relaxation, 0.43 eV is the correction for the cell's size, mostly for the ions' polarisation beyond it. The motion and its forces are only those within the cell. By the forces that set off that motion, the phonons' mean energy is 83 meV, and so the Huang–Rhys factor is 17. That makes the band 0.81 eV wide at half its height in the cold, and 0.84 eV at 300 K. The two states' parabolas cross 1.8 eV up, which is the classical barrier to capture without light. Any error in HSE06's gap passes into these energies. Stiff modes rule the phonons' mean energy, so the Huang–Rhys factor is a lower bound. In our tests in GaN, this method's emission peaks were 0.15 to 0.9 eV too low.", "By this method a hole also traps itself in the perfect crystal, by 0.91 eV, so no more than the rest of its depth binds it to the defect.", "O₂ is taken as no richer than at 1000 K and 1 bar, and all else is at 0 K. With the Fermi level less than 3.40 eV below the conduction-band bottom its energy is below zero, so it would form until it had pushed the Fermi level back.", "Only the nearest neighbours are listed, so longer bonds may be left out. HSE06 often makes so wide a gap too narrow, by a few tenths of an eV or, in the widest, by over 2 eV, so levels may lie further from one edge or both than is given, and one just inside the true gap may be missed. The edges' error also passes into the formation energies of charged states, and of those with a shallow or localised carrier.", "The remaining notes are on the crystal's structure and ground state.", "The crystal lies 7 meV per atom above another structure of this formula, a measured one (COD 1548551) in space group P2_1/c."]}, "run_times": {"this_property": ["Our DFT code, r²SCAN single point (20 atoms, 45 k-points): 10 s on 4 vCPUs (AMD EPYC 7R43).", "Our DFT code, HSE06 single point with band energies (20 atoms, 30 k-points, bands at 1 k-point): 41 s on 16 vCPUs (AMD EPYC).", "Our DFT code, r²SCAN single point with band energies (20 atoms, 100 k-points, bands at 4 k-points): 12 s on 4 vCPUs (AMD EPYC).", "Our DFT code, r²SCAN DFPT Γ-point phonons, permittivity and Born charges with their ground state (20 atoms, 45 k-points, further k-points of its own for the field's response): 2.0 min on 4 vCPUs (Intel Xeon Platinum 8488C).", "pydefect, finite-size charge corrections, 17 runs: 2 to 3 s each on 4 vCPUs (AMD EPYC), summing to 45 s.", "Its runs, timed or not, include those on the perfect crystal, and any on an element, but not those behind its hull of competing phases."]}}